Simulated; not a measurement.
{"formula": "Sc2CoGa2", "space_group": "C2/m", "property": "relaxed structure and formation energy", "method": {"name": "r²SCAN", "program": "dft", "known_error": "On magnetic metals in our tests, it missed measured formation enthalpies by 0.08 eV per atom and volumes by 2% on average. Its competing phases and elements may have used any of our builds. Put on one zero, their energies agreed within 0.13 meV per atom in nine of ten, but about one magnetic run in fifty ended in another state."}, "notes": ["A learned potential took the relaxation's first steps, and DFT finished it. No distortion of lower symmetry was looked for, except any that an order of spins or orbitals brings, so the crystal may be unstable against one.", "The hull is built from a list of measured and predicted phases of these elements, in the same method. Most of those were relaxed by a learned potential and then loosely by DFT, which in a few left the potential's cell as it was.", "In our tests the cohesive energies of 22 transition metals missed by 0.4 eV per atom on average, and a compound carries its elements' errors in proportion.", "The states at the Fermi level are averaged over about 0.1 eV.", "A label such as Sc1 counts that element's sites, in the structure's order.", "The formation energy is relative to hcp Sc (ferromagnetic in r²SCAN, unlike the real metal; the moments lower that metal by about 40 meV per Sc atom), ferromagnetic fcc Co (lower in r²SCAN than its usual form) and α-Ga.", "Our list of phases has no other structure of this formula, so none was compared.", "r²SCAN puts the magnetic metals Cr, Fe and Co too low in energy beside many of their compounds, so one that has been made can seem unstable, most of all where that element is among its competing phases. In our tests, the formation energies of CoSb, Co₂P, Zr₂Co, HfCo₂, FeGe, FeSi and Cr₃Si lay about 0.1 to 0.2 eV per atom above measured ones, but those of Pt's alloys with Cr or Fe (CrPt₃, FePt, FePt₃ and Fe₃Pt) lay about as far below."], "caution": "Some of these results are doubtful; see the notes after them.", "values": {"formation_energy_eV_per_atom": -0.527, "energy_above_hull_meV_per_atom": 56, "cohesive_energy_eV_per_atom": 4.22, "band_gap_eV": 0.0, "states_at_fermi_level_per_eV_per_atom": 0.52, "unenhanced_sommerfeld_coefficient_mJ_per_K2_per_mol_of_atoms": 1.23, "density_g_per_cm3": 5.51, "volume_Å3_per_atom": 17.39, "magnetic_order": "antiferromagnetic", "kind_of_order_is_decided_in_this_method": true, "net_moment_μB_per_formula_unit": 0.0, "dimensions_of_bonding": 3, "is_polar": false, "nearest_neighbours_Å": {"Co–Ga": 2.34, "Sc–Co": 2.73}, "neighbours": {"Sc1": "3 Co (2 at 2.77 and 1 at 3.05 Å), 7 Ga at 2.80 to 3.17 Å and 4 Sc (1 at 3.35, 1 at 3.50 and 2 at 3.51 Å) [1 more Co at 3.45 Å]", "Sc2": "2 Co at 2.73 Å, 6 Ga (3 at 2.89, 2 at 2.93 and 1 at 2.94 Å) and 8 Sc at 3.35 to 3.72 Å", "Co": "4 Ga (2 at 2.34, 1 at 2.49 and 1 at 2.58 Å) and 5 Sc (2 at 2.73, 2 at 2.77 and 1 at 3.05 Å)", "Ga1": "3 Co (2 at 2.34 and 1 at 2.58 Å), 1 Ga at 2.82 Å and 6 Sc at 2.82 to 3.17 Å", "Ga2": "1 Co at 2.49 Å, 1 Ga at 2.56 Å and 7 Sc (2 at 2.80, 3 at 2.89 and 2 at 2.93 Å)"}, "shortest_distances_of_other_pairs_Å": {"Co–Co": 3.7}, "lowest_mixture_of_other_formulas": [{"formula": "ScGa", "space_group": "Cmcm", "share_of_atoms": 0.4, "formation_energy_eV_per_atom": -0.683, "structure_is_from": "the Materials Project"}, {"formula": "Sc2Co3Ga", "space_group": "P6_3/mmc", "share_of_atoms": 0.343, "formation_energy_eV_per_atom": -0.416, "structure_is_from": "OQMD"}, {"formula": "Sc3CoGa5", "space_group": "P-62m", "share_of_atoms": 0.257, "formation_energy_eV_per_atom": -0.651, "structure_is_by_analogy": true}], "energy_above_that_mixture_meV_per_atom": 56}, "structure": {"cell": {"a": 10.191, "b": 3.717, "c": 10.134, "beta": 115.07}, "sites": [["Sc", "4i", 0.0063, 0, 0.3303], ["Sc", "4i", 0.193, 0, 0.1259], ["Co", "4i", 0.2933, 0, 0.6714], ["Ga", "4i", 0.3478, 0, 0.4453], ["Ga", "4i", 0.4701, 0, 0.1105]], "relaxed_in": "r²SCAN", "before_relaxation": {"source": "a calculated one from the Alexandria database", "space_group": "C2/m", "cell": {"a": 10.198, "b": 3.745, "c": 10.157, "beta": 114.87}, "sites": [["Sc", "4i", 0.0049, 0, 0.3295], ["Sc", "4i", 0.1913, 0, 0.1258], ["Co", "4i", 0.2949, 0, 0.6714], ["Ga", "4i", 0.3477, 0, 0.4456], ["Ga", "4i", 0.468, 0, 0.1099]]}}, "notes_on_the_results": {"notes": ["The relaxed crystal is itself among the listed phases, one from Alexandria.", "DFT often gives a metal weak moments that the real one lacks, so this one's may not be real."]}, "run_times": {"relaxation_and_ground_state": ["The learned potential PET-OMat, first guess at the structure, which DFT may not use (10 atoms): 9 s on 4 vCPUs (AMD EPYC).", "r²SCAN single point, 4 runs (10 atoms): from 14 s (54 k-points, spin-polarised) to 29 s (64 k-points, spin-polarised) on 4 vCPUs (AMD EPYC), summing to 80 s.", "r²SCAN single point, 15 runs: from 13 s (10 atoms, 540 k-points) to 89 s (20 atoms, 400 k-points, spin-polarised) on 16 vCPUs (AMD EPYC), summing to 12 min.", "r²SCAN relaxation, 5 runs (spin-polarised): from 32 s (10 atoms, 240 k-points, 7 steps) to 70 s (20 atoms, 120 k-points, 6 steps) on 16 vCPUs (AMD EPYC), summing to 3.8 min.", "r²SCAN single point with band energies (20 atoms, 400 k-points, bands at 358 k-points, spin-polarised): 3.0 min on 16 vCPUs (AMD EPYC).", "Together these used 5.0 vCPU-hours."]}}